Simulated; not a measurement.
{"formula": "OsTe2", "space_group": "Pa-3", "property": "the band gap in LAK, TASK, mTASK or HLE17, semilocal stand-ins for a hybrid", "method": {"name": "a meta-GGA made for gaps, starting from the crystal as relaxed in r²SCAN", "program": "VASP 6.6.1", "settings": {"functional": "mTASK"}, "run_in": "mTASK", "in_general": "Each meta-GGA is self-consistent on the ground state's structure and magnetic order, without spin–orbit coupling. In our tests against measured gaps, mean errors for s–p semiconductors and wide-gap insulators were: TASK +0.1 and −0.5 eV, mTASK +0.4 and +0.5, LAK −0.2 and −2.4, HLE17 −0.3 and −1.7, and r²SCAN −0.6 and −2.5. All were low for oxides with empty d shells, and TASK averaged −0.7 in oxides and fluorides. VASP gives the levels, and our own scripts find the band edges. Any check in GPAW calls Libxc through a wrapper of our own for LAK and HLE17, and makes some of its PAW files afresh."}, "structure": {"cell": {"a": 6.441}, "sites": [["Os", "4a", 0, 0, 0], ["Te", "8c", 0.3729, 0.3729, 0.3729]], "relaxed_in": "r²SCAN", "starting_structure": "a measured one from the Crystallography Open Database"}, "values": {"band_gap_in_mTASK_in_eV": 0.19, "excess_of_the_least_direct_gap_over_the_band_gap_in_mTASK_in_eV": 0.12}, "notes_on_the_results": {"notes": ["Band gap in mTASK, by VASP, on the structure that r²SCAN gave: 0.19 eV, indirect, from a point near k = (0.34, 0, 0) to Γ. The least direct gap is 0.32 eV, at Γ. Here k is in the reciprocal axes of the conventional cell.", "Band gap in r²SCAN itself, by our DFT code in the ground state: none, or under 0.05 eV, as the valence and conduction bands touch or nearly do. The valence bands' top is at a point near k = (0.36, 0, 0), and the conduction bands' bottom at Γ."]}, "run_times": {"this_calculation": ["VASP, mTASK ground state and band-edge search (12 atoms, 5×5×5 k-mesh): 9.9 min on 16 vCPUs (AMD EPYC)."]}}